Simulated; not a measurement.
{"formula": "Ba2LuCu3O7", "space_group": "Pmmm", "property": "magnetic ground state among collinear orders", "method": {"name": "r²SCAN", "program": "dft", "known_error": "On oxides and halides that come out as metals without a U in our tests, it told rightly whether a magnet has a net moment or is an antiferromagnet in 25 of 44, and gave moments to 32 of 38 that have no magnetic order. Its competing phases and elements may have used one too. Put on one zero, their energies agreed within 0.13 meV per atom in nine of ten, but about one magnetic run in fifty ended in another state."}, "notes": ["The moments are spins alone, and a site's is that within a sphere whose radius is about 0.4 of its atom's shortest bond.", "A label such as Cu2 counts that element's sites, in the structure's order.", "Without a U, r²SCAN can turn an insulating oxide or halide with moments into a metal.", "r²SCAN can give a metal moments that are too large, or that the real one lacks, and can choose the wrong order."], "caution": "Some of these results are doubtful; see the notes after them.", "structure": {"cell": {"a": 3.798, "b": 3.856, "c": 11.611}, "sites": [["Ba", "2q", 0, 0, 0.317], ["Lu", "1a", 0, 0, 0], ["Cu", "1h", 0.5, 0.5, 0.5], ["Cu", "2t", 0.5, 0.5, 0.1428], ["O", "1d", 0.5, 0, 0.5], ["O", "2r", 0, 0.5, 0.1188], ["O", "2s", 0.5, 0, 0.1193], ["O", "2t", 0.5, 0.5, 0.3405]], "relaxed_in": "r²SCAN", "starting_structure": "a calculated one from the Materials Project"}, "values": {"magnetic_order": "antiferromagnetic", "kind_of_order_is_decided_in_this_method": true, "net_moment_μB_per_formula_unit": 0.0, "site_moments_μB": {"Cu2": [0.43, -0.43]}, "list_of_orders": [{"order": "the ground state's order (spins opposed in none of the Cu2–Cu2 pairs at 3.31 Å, all at 3.79 Å, all at 3.86 Å and all at 8.30 Å)", "energy_meV_per_magnetic_atom": -20}, {"order": "spins opposed in none of the Cu2–Cu2 pairs at 3.31 Å, all at 3.79 Å, all at 3.86 Å and none at 8.30 Å", "energy_meV_per_magnetic_atom": -19.7}, {"order": "no moments", "energy_meV_per_magnetic_atom": 0}, {"order": "spins opposed in all of the Cu2–Cu2 pairs at 3.31 Å, none at 3.79 Å, none at 3.86 Å and all at 8.30 Å (0.3 μB on Cu)", "energy_meV_per_magnetic_atom": 13.1}]}, "ground_state": {"method": "r²SCAN", "program": "dft", "energy_above_hull_meV_per_atom": 21}, "notes_on_the_results": {"notes": ["By their coarse meshes of k-points, the list's energies can be several meV off.", "Spins are parallel out to 3.32 Å, and opposed in all of the Cu2–Cu2 pairs at 3.80 Å and in all at 3.86 Å. The pairs that O bridges at over 140° are Cu–O–Cu at 3.80 Å (163°) and 3.86 Å (164°), all opposed.", "This is the lowest state found from 11 collinear starts. The list's distances and energies, per magnetic atom, are from rougher runs with fewer k-points, on the structure relaxed from parallel spins. With the two compared states relaxed and with the full k-points, this state lies 22 meV per magnetic atom below the state without moments. The atoms that count as magnetic here are 2/3 of the Cu."]}}